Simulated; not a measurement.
{"formula": "YCu3S3", "space_group": "R-3", "property": "orbital make-up of the electronic states", "method": {"name": "r²SCAN, with Löwdin's projections of the states", "program": "our DFT code", "known_error": "In our tests on 61 crystals, our DFT code and VASP agreed within 0.05 eV on a centre and 1 point on a share nine times in ten, but another choice of orbitals often changes a share by 10 to 60% of itself, and typically moves a centre by 0.1 eV, or by 0.3 for an early metal's d and 0.7 for a metal's p."}, "notes": ["Our DFT code projects the states on free atoms' orbitals, made orthogonal by Löwdin's method, and our own script averages over energy, so counts and shares are approximate.", "A shell's centre is the mean energy of the middle 80% of its filled states, over all its element's atoms, and its marks are the means around their 10% and 90% points. Its count includes its share of the bonds, so a formally empty shell has one too.", "Energies are from the valence-band top, and states are counted down to −12 eV, or −17 for Y 4d and S 3p. A shell may have gaps between its marks, so its centre is a mean and needn't be a level. Weight in a distant band can pull a mark far out, and the centre too.", "The shares of the highest filled and the lowest empty state are means over any states that are degenerate with them. Those within 0.3 eV can differ, since a flatter band nearby can outweigh that state.", "The rest of the states lies in shells that aren't named, such as most elements' outer s, or in no orbital, as between the atoms. Most metals' empty p shells aren't projected on, so their neighbours' counts and shares take in part of that weight.", "The d shell of Y is wide enough to take in part of the neighbours' states, so its weight in the filled states can be too high.", "The remaining notes are on the crystal's structure and ground state.", "r²SCAN puts Cu's and Ag's filled d levels too high, so such a compound's gap is typically 0.6 to 1.1 eV too narrow, and can close."], "structure": {"cell": {"a": 6.658, "c": 19.115}, "sites": [["Y", "6c", 0, 0, 0.1665], ["Cu", "18f", 0.0001, 0.3389, 0.6237], ["S", "18f", -0.0002, 0.334, 0.0824]], "relaxed_in": "r²SCAN", "starting_structure": "a calculated one from the Materials Project"}, "values": {"filled_shells": {"Y 4d": {"electrons_per_atom": 2.0, "centre_eV": null, "lower_mark_eV": null, "upper_mark_eV": -1.0}, "Cu 3d": {"electrons_per_atom": 9.7, "centre_eV": -2.33, "lower_mark_eV": -4.2, "upper_mark_eV": -1.0}, "S 3p": {"electrons_per_atom": 4.9, "centre_eV": -4.34, "lower_mark_eV": -6.1, "upper_mark_eV": -0.9}}, "shares_within_0.3_eV_of_the_valence_band_top_percent": {"S 3p": 48, "Cu 3d": 46, "Y 4d": 2, "the rest": 3}, "shares_within_0.3_eV_of_the_conduction_band_bottom_percent": {"Y 4d": 67, "S 3p": 9, "Cu 3d": 9, "the rest": 15}, "shares_of_the_highest_filled_state_percent": {"S 3p": 55, "Cu 3d": 44, "the rest": 1}, "shares_of_the_lowest_empty_state_percent": {"Y 4d": 71, "Cu 3d": 9, "S 3p": 8, "the rest": 13}}, "ground_state": {"method": "r²SCAN", "program": "our DFT code", "energy_above_hull_meV_per_atom": 0, "magnetic_order": "none"}, "notes_on_the_results": {"notes": ["Part of Y 4d lies far down, among the s bands, which pull its lower mark down to −12.2 eV, and can pull its centre too, which comes out at −4.37 eV, so neither is given as a value.", "The remaining notes are on the crystal's structure and ground state.", "An estimate puts this formula's other structure higher. It rests on a stored DFT result in our DFT code's r²SCAN+rVV10, shifted by a fit to the scale of our DFT code's r²SCAN. Only the shift depends on a structure that a learned potential relaxed."]}, "run_times": {"this_property": ["Our DFT code, r²SCAN single point with density of states (14 atoms, 5×5×5 k-mesh, 10×10×10 k-mesh for the density of states): 26 s on 16 vCPUs (AMD EPYC)."]}}